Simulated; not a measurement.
{"formula": "La11Ni4Al9", "space_group": "Cmmm", "property": "electric field gradients and quadrupole couplings", "method": {"name": "r²SCAN", "program": "our DFT code", "known_error": "In our tests on 74 crystals, 83 quadrupole couplings of various elements lay typically 10% from the measured ones, and within 25% four times in five, though small ones can be far off."}, "notes": ["The gradients are for atoms at rest. Vzz is the tensor's principal value of largest size. A coupling is the size of eQVzz/h, for the isotope's tabulated quadrupole moment Q (Stone, IAEA, INDC(NDS)-0833, 2021). A site's number counts its element's sites in the structure's order.", "The gradient at Ni is less sure than the known error says. In our repeats of gradients over 0.3 × 10²¹ V/m² that passed our other checks, our DFT code's and VASP's sizes differed by over a quarter at 17 of 48 sites of Ni and 12 of 44 of Ir, against 4% of all others."], "caution": "Some of these results are doubtful; see the notes after them.", "structure": {"cell": {"a": 14.456, "b": 21.648, "c": 3.81}, "sites": [["La", "2a", 0, 0, 0], ["La", "4g", 0.3138, 0, 0], ["La", "4i", 0, 0.1647, 0], ["La", "4i", 0, 0.3757, 0], ["La", "8p", 0.2399, 0.1742, 0], ["Ni", "8q", 0.1621, 0.3967, 0.5], ["Al", "2c", 0.5, 0, 0.5], ["Al", "8q", 0.0968, 0.2709, 0.5], ["Al", "8q", 0.1565, 0.0667, 0.5]], "relaxed_in": "r²SCAN", "starting_structure": "a calculated one from the Alexandria database"}, "values": {"sites": {"La1": {"Vzz_1e21_V_per_m2": 16.8, "asymmetry": 0.16, "isotope": "139La", "quadrupole_coupling_size_MHz": 83.6, "highest_NQR_line_MHz": 17.9}, "La2": {"Vzz_1e21_V_per_m2": 4.22, "asymmetry": 0.79, "isotope": "139La", "quadrupole_coupling_size_MHz": 21.0, "highest_NQR_line_MHz": 4.21}, "La3": {"Vzz_1e21_V_per_m2": 11.0, "asymmetry": 0.36, "isotope": "139La", "quadrupole_coupling_size_MHz": 55.0, "highest_NQR_line_MHz": 11.6}, "La4": {"Vzz_1e21_V_per_m2": -3.24, "asymmetry": 0.08, "isotope": "139La", "quadrupole_coupling_size_MHz": 16.1, "highest_NQR_line_MHz": 3.45}, "La5": {"Vzz_1e21_V_per_m2": -10.9, "asymmetry": 0.54, "isotope": "139La", "quadrupole_coupling_size_MHz": 54.3, "highest_NQR_line_MHz": 11.3}, "Ni": {"Vzz_1e21_V_per_m2": 8.85, "asymmetry": 0.59, "isotope": "61Ni", "quadrupole_coupling_size_MHz": 34.7, "highest_NQR_line_MHz": 18.3}, "Al1": {"Vzz_1e21_V_per_m2": 0.52, "asymmetry": 0.72, "Vzz_axis": "along c", "isotope": "27Al", "quadrupole_coupling_size_MHz": 1.83, "highest_NQR_line_MHz": 0.506}, "Al2": {"Vzz_1e21_V_per_m2": 1.79, "asymmetry": 0.17, "Vzz_axis": "along c", "isotope": "27Al", "quadrupole_coupling_size_MHz": 6.35, "highest_NQR_line_MHz": 1.89}, "Al3": {"Vzz_1e21_V_per_m2": 1.71, "asymmetry": 0.58, "Vzz_axis": "along c", "isotope": "27Al", "quadrupole_coupling_size_MHz": 6.06, "highest_NQR_line_MHz": 1.72}}}, "ground_state": {"method": "r²SCAN", "program": "our DFT code", "energy_above_hull_meV_per_atom": 53, "magnetic_order": "none"}, "notes_on_the_results": {"notes": ["By Löwdin's projections, Al1's p orbital along the axis of Vzz holds 0.69 electrons, and the two across it 0.79 each on average; Al2's p orbital along the axis of Vzz holds 0.66 electrons, and the two across it 0.78 each on average; Al3's p orbital along the axis of Vzz holds 0.68 electrons, and the two across it 0.78 each on average. These counts move charge from anions to cations, so they compare only between sites with like neighbours, and to about 0.03 electron. In our tests an imbalance of under 0.2 electron followed the gradient poorly.", "At La1, La2, La3, La4, La5 and Ni, a coarser mesh of k-points may change the gradient by up to a quarter, or by 0.04 × 10²¹ V/m² where it is small."]}, "run_times": {"this_property": ["Our DFT code, r²SCAN single point with electric field gradients, 2 runs (24 atoms): 27 s (168 k-points) and 43 s (330 k-points) on 16 vCPUs (AMD EPYC).", "Our DFT code, r²SCAN single point (24 atoms, 168 k-points): 39 s on 16 vCPUs (AMD EPYC).", "Together these used 29 vCPU-minutes."]}}